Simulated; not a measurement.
{"formula": "Sc4Mg5Ni2", "space_group": "P2/m", "property": "plasma frequency and Fermi velocity", "method": {"name": "r²SCAN", "program": "The DFT code and BoltzTraP2 26.3.1", "known_error": "In our tests on 28 metals, its plasma frequencies missed the measured ones by 13% in the median and were mostly too high, most of all in the magnets Fe and FeSn, at 1.7 and 2.6 times the measured."}, "notes": ["BoltzTraP2 interpolated the bands from 4959 irreducible k-points. The sums over the Fermi surface are at 300 K, without spin–orbit coupling. The plasma frequency is Drude's, unscreened. All electrons are taken to have one mean free path λ, which isn't calculated. Correlations that make electrons heavier are left out."], "structure": {"cell": {"a": 7.7, "b": 3.265, "c": 9.303, "beta": 94.25}, "sites": [["Sc", "2m", 0.3073, 0, 0.5547], ["Sc", "2m", 0.3293, 0, 0.1684], ["Mg", "1b", 0, 0.5, 0], ["Mg", "2n", 0.0427, 0.5, 0.3349], ["Mg", "2n", 0.329, 0.5, 0.8573], ["Ni", "2n", 0.4318, 0.5, 0.3653]], "relaxed_in": "r²SCAN", "starting_structure": "a calculated one from the Alexandria database"}, "values": {"plasma_frequency_eV": 3.33, "rms_fermi_velocity_1e5_m_per_s": 3.57, "resistivity_times_mean_free_path_1e-16_ohm_m2": 17.5, "lowest_plasma_frequency_eV": 2.99, "highest_plasma_frequency_eV": 3.69, "resistivity_times_mean_free_path_along_best_axis_1e-16_ohm_m2": 14.7, "resistivity_times_mean_free_path_along_worst_axis_1e-16_ohm_m2": 21.4}, "ground_state": {"method": "r²SCAN", "program": "dft", "energy_above_hull_meV_per_atom": 17, "magnetic_order": "none"}, "notes_on_the_results": {"notes": ["The plasma frequency is 3.69 eV along b, 3.27 at 21° from [10−1] and 2.99 at 10° from [101], with a root mean square of 3.33. On their own k-mesh, these sums have 0.71 states per eV and atom at the Fermi level.", "The resistivity times λ is 14.7 × 10⁻¹⁶ Ω m² along b, 17.8 along a and 21.4 normal to the ab plane, with a harmonic mean of 17.5."]}, "run_times": {"this_property": ["r²SCAN single point with band energies, 13 runs (11 atoms, 180 k-points): from 10 s (bands at 95 k-points) to 36 s (bands at 1,240 k-points) on 16 vCPUs (AMD EPYC), summing to 5.2 min.", "BoltzTraP2, band interpolation and Boltzmann transport, 4 runs (11 atoms, 10 bands): from 2 s (95 irreducible k-points) to 22 s (1,786 irreducible k-points) on 4 vCPUs (AMD EPYC), summing to 34 s.", "BoltzTraP2, band interpolation and Boltzmann transport (11 atoms, 10 bands, 4,959 irreducible k-points): 52 s on 32 vCPUs (AMD EPYC).", "Together these used 1.9 vCPU-hours."]}}